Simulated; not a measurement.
{"material": "amorphous B₂Hf₂O₇ on 4H-SiC", "family": "amorphous insulators on GaN and silicon carbide", "design": {"channel": "4H-SiC", "host": "Hf", "guest": "B", "share": 0.5, "nitrogen": 0}, "what": "one periodic stack of amorphous B₂Hf₂O₇ and 4H-SiC(0001), with two interfaces", "formula": "Hf18B18C120H24O75Si120", "method": "Quenched from the melt with the learned potential PET-MAD, and partly relaxed in r²SCAN with the channel's inner planes held. The barriers use this stack's line-up, HSE06 edges for the channel, and dielectric-dependent PBE0 edges for the vibrating glass. The channel is two mirrored halves, whose backs are capped with hydrogen and face each other across a gap.", "check_against_measurements": {"summary": "Barriers for holes were compared with 18 photoemission values from three groups, mostly of simple oxides on GaN. A change of insulator within one group's values was 0.63 eV off, against 1.03 eV for predicting no change, but among the metal oxides alone it was hardly better than predicting no change. Barriers for electrons failed the same check (1.6 eV off, no better than no change), and oxynitrides, the interface's own dipole and the other properties are unchecked.", "properties": {"barrier for holes": {"bar": "missed, with an error in a change of 0.63 eV, where 0.5 was allowed and predicting no change gives 1.03", "least_change_taken_as_resolved": "0.65 eV"}}, "failed": {"barrier for electrons": "an error in a change of 1.63 eV, against a bar of 0.50 and 1.60 for predicting no change"}}, "known_limit": "Against 12 measured cases on GaN and SiC, ten of this method's conduction edges were within about 0.8 eV, as often high as low. MgO's was about 3 eV too low, and that of an oxide of Al and Ti 1.5 eV too high. So a change in the barrier for electrons between insulators was no better than predicting none.", "caveats": ["By our own rule, a cell is partly crystallised if its cations' strongest Bragg peak is over half a perfect crystal's. Glassy ones have 0.15 to 0.4 of it, and some lie between.", "The hybrid's gaps of these glasses can miss those of real films by about 2 eV either way. Silica's is 9.9 eV against a measured 8.9 (Afanas'ev and Stesmans, 2000), and MgO's barriers on GaN are 2.3 eV for holes and 0.1 for electrons, against a measured 1.2 and 2.8 (Supardan and colleagues, 2019)."], "against_photoemission": "This very pair wasn't compared. In the check's Al₂Hf₂O₇ on 4H-SiC, the insulator's conduction edge over the channel's valence edge is 0.24 eV below one group's measured value, and the barrier for holes is 1.01 eV above one group's measured value. In the check's HfO₂ on 4H-SiC, the insulator's conduction edge over the channel's valence edge is 0.23 eV above one group's measured value, and the barrier for holes is 0.57 eV above one group's measured value. This design may miss by another amount.", "quench_ps": 13.8, "partly_crystallised": false, "strongest_bragg_peak_of_the_cations": 0.205, "barriers_ev": {"electrons": 1.857, "holes": 2.327}, "r2scan_gap_at_one_k_point_ev": 2.897, "largest_force_left_ev_angstrom": 0.079, "structure_from_learned_potential": {"lattice_angstrom": [[9.228, 5.328, 0.0], [-9.228, 5.328, 0.0], [0.0, 0.0, 46.186]], "sites_fractional": [["Si", 0.9961, 0.4999, 0.5928], ["Si", 0.1662, 0.833, 0.592], ["Si", 0.0012, 0.0009, 0.5928], ["Si", 0.1671, 0.3387, 0.5939], ["Si", 0.3339, 0.6709, 0.5941], ["Si", 0.331, 0.1662, 0.5939], ["Si", 0.503, 0.5045, 0.595], ["Si", 0.6643, 0.8352, 0.5927], ["Si", 0.5048, 0.0103, 0.5927], ["Si", 0.6669, 0.3337, 0.5924], ["Si", 0.8354, 0.6694, 0.5943], ["Si", 0.8378, 0.1709, 0.593], ["C", 0.1649, 0.6654, 0.5797], ["C", 0.3342, 0.0012, 0.5795], ["C", 0.1667, 0.1703, 0.5803], ["C", 0.3358, 0.5038, 0.5807], ["C", 0.4996, 0.8388, 0.5801], ["C", 0.4993, 0.3349, 0.5808], ["C", 0.6688, 0.6698, 0.5803], ["C", 0.8335, 0.0019, 0.5797], ["C", 0.6713, 0.1702, 0.5788], ["C", 0.8316, 0.5021, 0.5797], ["C", 0.0003, 0.8345, 0.5793], ["C", 0.0006, 0.3365, 0.5793], ["Si", 0.1664, 0.666, 0.5388], ["Si", 0.3336, 0.0002, 0.5387], ["Si", 0.1668, 0.1675, 0.5391], ["Si", 0.3339, 0.5006, 0.5394], ["Si", 0.4997, 0.8343, 0.539], ["Si", 0.4995, 0.3337, 0.5394], ["Si", 0.6671, 0.667, 0.5392], ["Si", 0.8333, 0.0003, 0.5388], ["Si", 0.6676, 0.1671, 0.5384], ["Si", 0.8329, 0.5005, 0.5388], ["Si", 0.9996, 0.8333, 0.5387], ["Si", 0.0, 0.3339, 0.5387], ["C", 0.1667, 0.5, 0.5253], ["C", 0.3333, 0.8333, 0.5253], ["C", 0.1667, 1.0, 0.5253], ["C", 0.3333, 0.3333, 0.5253], ["C", 0.5, 0.6667, 0.5253], ["C", 0.5, 0.1667, 0.5253], ["C", 0.6667, 0.5, 0.5253], ["C", 0.8333, 0.8333, 0.5253], ["C", 0.6667, 1.0, 0.5253], ["C", 0.8333, 0.3333, 0.5253], ["C", 0.0, 0.6667, 0.5253], ["C", 0.0, 0.1667, 0.5253], ["Si", 0.1667, 0.5, 0.4843], ["Si", 0.3333, 0.8333, 0.4843], ["Si", 0.1667, 1.0, 0.4843], ["Si", 0.3333, 0.3333, 0.4843], ["Si", 0.5, 0.6667, 0.4843], ["Si", 0.5, 0.1667, 0.4843], ["Si", 0.6667, 0.5, 0.4843], ["Si", 0.8333, 0.8333, 0.4843], ["Si", 0.6667, 1.0, 0.4843], ["Si", 0.8333, 0.3333, 0.4843], ["Si", 0.0, 0.6667, 0.4843], ["Si", 0.0, 0.1667, 0.4843], ["C", 0.1667, 0.6667, 0.4707], ["C", 0.3333, 0.0, 0.4707], ["C", 0.1667, 0.1667, 0.4707], ["C", 0.3333, 0.5, 0.4707], ["C", 0.5, 0.8333, 0.4707], ["C", 0.5, 0.3333, 0.4707], ["C", 0.6667, 0.6667, 0.4707], ["C", 0.8333, 0.0, 0.4707], ["C", 0.6667, 0.1667, 0.4707], ["C", 0.8333, 0.5, 0.4707], ["C", 0.0, 0.8333, 0.4707], ["C", 0.0, 0.3333, 0.4707], ["Si", 0.1667, 0.6667, 0.4298], ["Si", 0.3333, 0.0, 0.4298], ["Si", 0.1667, 0.1667, 0.4298], ["Si", 0.3333, 0.5, 0.4298], ["Si", 0.5, 0.8333, 0.4298], ["Si", 0.5, 0.3333, 0.4298], ["Si", 0.6667, 0.6667, 0.4298], ["Si", 0.8333, 0.0, 0.4298], ["Si", 0.6667, 0.1667, 0.4298], ["Si", 0.8333, 0.5, 0.4298], ["Si", 0.0, 0.8333, 0.4298], ["Si", 0.0, 0.3333, 0.4298], ["C", 1.0, 0.5, 0.4163], ["C", 0.1667, 0.8333, 0.4163], ["C", 0.0, 0.0, 0.4163], ["C", 0.1667, 0.3333, 0.4163], ["C", 0.3333, 0.6667, 0.4163], ["C", 0.3333, 0.1667, 0.4163], ["C", 0.5, 0.5, 0.4163], ["C", 0.6667, 0.8333, 0.4163], ["C", 0.5, 1.0, 0.4163], ["C", 0.6667, 0.3333, 0.4163], ["C", 0.8333, 0.6667, 0.4163], ["C", 0.8333, 0.1667, 0.4163], ["Si", 1.0, 0.5, 0.3753], ["Si", 0.1667, 0.8333, 0.3753], ["Si", 0.0, 0.0, 0.3753], ["Si", 0.1667, 0.3333, 0.3753], ["Si", 0.3333, 0.6667, 0.3753], ["Si", 0.3333, 0.1667, 0.3753], ["Si", 0.5, 0.5, 0.3753], ["Si", 0.6667, 0.8333, 0.3753], ["Si", 0.5, 1.0, 0.3753], ["Si", 0.6667, 0.3333, 0.3753], ["Si", 0.8333, 0.6667, 0.3753], ["Si", 0.8333, 0.1667, 0.3753], ["C", 0.1667, 0.6667, 0.3616], ["C", 0.3333, 0.0, 0.3616], ["C", 0.1667, 0.1667, 0.3616], ["C", 0.3333, 0.5, 0.3616], ["C", 0.5, 0.8333, 0.3616], ["C", 0.5, 0.3333, 0.3616], ["C", 0.6667, 0.6667, 0.3616], ["C", 0.8333, 0.0, 0.3616], ["C", 0.6667, 0.1667, 0.3616], ["C", 0.8333, 0.5, 0.3616], ["C", 0.0, 0.8333, 0.3616], ["C", 0.0, 0.3333, 0.3616], ["H", 0.1667, 0.6667, 0.3385], ["H", 0.3333, 0.0, 0.3385], ["H", 0.1667, 0.1667, 0.3385], ["H", 0.3333, 0.5, 0.3385], ["H", 0.5, 0.8333, 0.3385], ["H", 0.5, 0.3333, 0.3385], ["H", 0.6667, 0.6667, 0.3385], ["H", 0.8333, 0.0, 0.3385], ["H", 0.6667, 0.1667, 0.3385], ["H", 0.8333, 0.5, 0.3385], ["H", 0.0, 0.8333, 0.3385], ["H", 0.0, 0.3333, 0.3385], ["Si", 0.9956, 0.5008, 0.0023], ["Si", 0.1655, 0.8348, 0.0015], ["Si", 0.9955, 0.0021, 0.0016], ["Si", 0.1627, 0.3388, 0.9986], ["Si", 0.3305, 0.668, 0.001], ["Si", 0.3317, 0.1712, 0.9994], ["Si", 0.5023, 0.5012, 0.9983], ["Si", 0.6627, 0.8337, 0.9994], ["Si", 0.4985, 0.0043, 0.9979], ["Si", 0.6691, 0.3377, 0.0005], ["Si", 0.8375, 0.6734, 0.9997], ["Si", 0.8308, 0.1665, 0.9998], ["C", 0.165, 0.667, 0.0145], ["C", 0.3336, 0.0046, 0.0128], ["C", 0.1648, 0.1719, 0.0127], ["C", 0.3331, 0.501, 0.0124], ["C", 0.4968, 0.8364, 0.0129], ["C", 0.4995, 0.3347, 0.0131], ["C", 0.6672, 0.6686, 0.0126], ["C", 0.8286, 0.9998, 0.014], ["C", 0.665, 0.1677, 0.0128], ["C", 0.8327, 0.5052, 0.0147], ["C", 0.9999, 0.8377, 0.0145], ["C", 0.9974, 0.3339, 0.0139], ["Si", 0.1666, 0.6667, 0.055], ["Si", 0.3341, 0.0014, 0.0542], ["Si", 0.1666, 0.1681, 0.0542], ["Si", 0.3333, 0.4998, 0.054], ["Si", 0.4995, 0.8343, 0.0542], ["Si", 0.4999, 0.3337, 0.0542], ["Si", 0.6668, 0.6667, 0.054], ["Si", 0.8321, 0.9997, 0.0546], ["Si", 0.666, 0.1663, 0.0541], ["Si", 0.833, 0.5011, 0.055], ["Si", 0.9995, 0.8338, 0.0549], ["Si", 0.9997, 0.333, 0.0547], ["C", 0.1667, 0.5, 0.068], ["C", 0.3333, 0.8333, 0.068], ["C", 0.1667, 1.0, 0.068], ["C", 0.3333, 0.3333, 0.068], ["C", 0.5, 0.6667, 0.068], ["C", 0.5, 0.1667, 0.068], ["C", 0.6667, 0.5, 0.068], ["C", 0.8333, 0.8333, 0.068], ["C", 0.6667, 1.0, 0.068], ["C", 0.8333, 0.3333, 0.068], ["C", 0.0, 0.6667, 0.068], ["C", 0.0, 0.1667, 0.068], ["Si", 0.1667, 0.5, 0.109], ["Si", 0.3333, 0.8333, 0.109], ["Si", 0.1667, 1.0, 0.109], ["Si", 0.3333, 0.3333, 0.109], ["Si", 0.5, 0.6667, 0.109], ["Si", 0.5, 0.1667, 0.109], ["Si", 0.6667, 0.5, 0.109], ["Si", 0.8333, 0.8333, 0.109], ["Si", 0.6667, 1.0, 0.109], ["Si", 0.8333, 0.3333, 0.109], ["Si", 0.0, 0.6667, 0.109], ["Si", 0.0, 0.1667, 0.109], ["C", 0.1667, 0.6667, 0.1227], ["C", 0.3333, 0.0, 0.1227], ["C", 0.1667, 0.1667, 0.1227], ["C", 0.3333, 0.5, 0.1227], ["C", 0.5, 0.8333, 0.1227], ["C", 0.5, 0.3333, 0.1227], ["C", 0.6667, 0.6667, 0.1227], ["C", 0.8333, 0.0, 0.1227], ["C", 0.6667, 0.1667, 0.1227], ["C", 0.8333, 0.5, 0.1227], ["C", 0.0, 0.8333, 0.1227], ["C", 0.0, 0.3333, 0.1227], ["Si", 0.1667, 0.6667, 0.1636], ["Si", 0.3333, 0.0, 0.1636], ["Si", 0.1667, 0.1667, 0.1636], ["Si", 0.3333, 0.5, 0.1636], ["Si", 0.5, 0.8333, 0.1636], ["Si", 0.5, 0.3333, 0.1636], ["Si", 0.6667, 0.6667, 0.1636], ["Si", 0.8333, 0.0, 0.1636], ["Si", 0.6667, 0.1667, 0.1636], ["Si", 0.8333, 0.5, 0.1636], ["Si", 0.0, 0.8333, 0.1636], ["Si", 0.0, 0.3333, 0.1636], ["C", 1.0, 0.5, 0.1771], ["C", 0.1667, 0.8333, 0.1771], ["C", 0.0, 0.0, 0.1771], ["C", 0.1667, 0.3333, 0.1771], ["C", 0.3333, 0.6667, 0.1771], ["C", 0.3333, 0.1667, 0.1771], ["C", 0.5, 0.5, 0.1771], ["C", 0.6667, 0.8333, 0.1771], ["C", 0.5, 1.0, 0.1771], ["C", 0.6667, 0.3333, 0.1771], ["C", 0.8333, 0.6667, 0.1771], ["C", 0.8333, 0.1667, 0.1771], ["Si", 1.0, 0.5, 0.2181], ["Si", 0.1667, 0.8333, 0.2181], ["Si", 0.0, 0.0, 0.2181], ["Si", 0.1667, 0.3333, 0.2181], ["Si", 0.3333, 0.6667, 0.2181], ["Si", 0.3333, 0.1667, 0.2181], ["Si", 0.5, 0.5, 0.2181], ["Si", 0.6667, 0.8333, 0.2181], ["Si", 0.5, 1.0, 0.2181], ["Si", 0.6667, 0.3333, 0.2181], ["Si", 0.8333, 0.6667, 0.2181], ["Si", 0.8333, 0.1667, 0.2181], ["C", 0.1667, 0.6667, 0.2317], ["C", 0.3333, 0.0, 0.2317], ["C", 0.1667, 0.1667, 0.2317], ["C", 0.3333, 0.5, 0.2317], ["C", 0.5, 0.8333, 0.2317], ["C", 0.5, 0.3333, 0.2317], ["C", 0.6667, 0.6667, 0.2317], ["C", 0.8333, 0.0, 0.2317], ["C", 0.6667, 0.1667, 0.2317], ["C", 0.8333, 0.5, 0.2317], ["C", 0.0, 0.8333, 0.2317], ["C", 0.0, 0.3333, 0.2317], ["H", 0.1667, 0.6667, 0.2549], ["H", 0.3333, 0.0, 0.2549], ["H", 0.1667, 0.1667, 0.2549], ["H", 0.3333, 0.5, 0.2549], ["H", 0.5, 0.8333, 0.2549], ["H", 0.5, 0.3333, 0.2549], ["H", 0.6667, 0.6667, 0.2549], ["H", 0.8333, 0.0, 0.2549], ["H", 0.6667, 0.1667, 0.2549], ["H", 0.8333, 0.5, 0.2549], ["H", 0.0, 0.8333, 0.2549], ["H", 0.0, 0.3333, 0.2549], ["O", 0.0324, 0.6049, 0.859], ["Hf", 0.5434, 0.3046, 0.893], ["O", 0.0966, 0.8831, 0.6769], ["O", 0.0454, 0.0987, 0.7655], ["Hf", 0.1371, 0.977, 0.765], ["O", 0.8776, 0.0093, 0.9074], ["O", 0.3967, 0.3353, 0.9217], ["O", 0.3442, 0.6826, 0.6287], ["O", 0.6692, 0.1873, 0.6696], ["O", 0.6655, 0.4577, 0.8587], ["O", 0.4963, 0.0018, 0.9621], ["Hf", 0.5411, 0.2527, 0.7524], ["O", 0.1979, 0.8797, 0.8532], ["O", 0.998, 0.3407, 0.9122], ["Hf", 0.0003, 0.6712, 0.6566], ["Hf", 0.8896, 0.3648, 0.7761], ["O", 0.9424, 0.8272, 0.9023], ["O", 0.1426, 0.107, 0.6967], ["O", 0.518, 0.5207, 0.6299], ["B", 0.6256, 0.1857, 0.6415], ["O", 0.4372, 0.1348, 0.6862], ["O", 0.8599, 0.684, 0.9638], ["O", 0.892, 0.4755, 0.7409], ["B", 0.9628, 0.4698, 0.8463], ["O", 0.1604, 0.8241, 0.6273], ["O", 0.3198, 0.144, 0.6285], ["B", 0.0857, 0.9572, 0.701], ["B", 0.5126, 0.4921, 0.9325], ["O", 0.137, 0.5488, 0.7741], ["O", 0.5184, 0.4171, 0.744], ["Hf", 0.078, 0.7411, 0.8206], ["O", 0.0177, 0.0157, 0.8669], ["B", 0.1463, 0.6717, 0.7584], ["Hf", 0.1414, 0.5273, 0.9369], ["O", 0.3438, 0.0946, 0.761], ["B", 0.3192, 0.7078, 0.6579], ["O", 0.0074, 0.4152, 0.7041], ["O", 0.6302, 0.2105, 0.7194], ["O", 0.5236, 0.0529, 0.6286], ["B", 0.7559, 0.5634, 0.8439], ["O", 0.2409, 0.4779, 0.8132], ["Hf", 0.0689, 0.8979, 0.9383], ["O", 0.945, 0.4731, 0.8171], ["Hf", 0.2398, 0.5519, 0.7085], ["O", 0.7853, 0.3604, 0.9036], ["O", 0.6839, 0.2932, 0.7826], ["Hf", 0.3025, 0.9961, 0.6576], ["O", 0.4037, 0.6638, 0.678], ["O", 0.8502, 0.6669, 0.6299], ["O", 0.2853, 0.6746, 0.9086], ["B", 0.5221, 0.0407, 0.9322], ["O", 0.9887, 0.0024, 0.9658], ["O", 0.327, 0.1778, 0.9638], ["O", 0.5209, 0.1556, 0.9204], ["Hf", 0.4909, 0.7641, 0.9348], ["B", 0.1637, 0.3296, 0.8109], ["B", 0.5775, 0.177, 0.6924], ["O", 0.0311, 0.2748, 0.7959], ["O", 0.1597, 0.8291, 0.9668], ["B", 0.2966, 0.2173, 0.9376], ["O", 0.1605, 0.1322, 0.926], ["O", 0.0468, 0.8947, 0.7265], ["O", 0.7604, 0.8223, 0.6779], ["Hf", 0.0262, 0.3638, 0.6577], ["O", 0.9908, 0.9909, 0.6282], ["O", 0.691, 0.3546, 0.9658], ["B", 0.897, 0.3489, 0.8926], ["O", 0.92, 0.3491, 0.8633], ["Hf", 0.8384, 0.9855, 0.6517], ["O", 0.545, 0.9489, 0.9152], ["B", 0.9274, 0.4804, 0.7124], ["O", 0.0252, 0.6202, 0.9193], ["O", 0.8504, 0.6686, 0.8291], ["O", 0.67, 0.3139, 0.6278], ["Hf", 0.978, 0.158, 0.9368], ["B", 0.482, 0.4899, 0.7246], ["O", 0.2425, 0.7003, 0.8151], ["O", 0.3775, 0.5244, 0.7317], ["O", 0.981, 0.4934, 0.6288], ["B", 0.9415, 0.9473, 0.891], ["O", 0.2059, 0.2429, 0.8228], ["B", 0.9827, 0.1763, 0.7721], ["O", 0.3191, 0.6608, 0.9645], ["O", 0.384, 0.195, 0.8663], ["O", 0.661, 0.8393, 0.6283], ["O", 0.8473, 0.1743, 0.6292], ["O", 0.3493, 0.8464, 0.6661], ["Hf", 0.5764, 0.6492, 0.6648], ["O", 0.5061, 0.4976, 0.9635], ["O", 0.49, 0.5969, 0.9185], ["O", 0.6448, 0.8261, 0.9645], ["Hf", 0.1966, 0.0789, 0.8454], ["O", 0.8991, 0.5522, 0.6907], ["O", 0.8394, 0.1603, 0.9646], ["Hf", 0.8173, 0.5072, 0.9386], ["O", 0.642, 0.4943, 0.9199], ["O", 0.2025, 0.6904, 0.7318], ["B", 0.1027, 0.2049, 0.6889], ["O", 0.9629, 0.1593, 0.6784], ["O", 0.9896, 0.4992, 0.9666], ["B", 0.2106, 0.5773, 0.8014], ["O", 0.1123, 0.9437, 0.8087], ["O", 0.1894, 0.3517, 0.6868], ["O", 0.1471, 0.348, 0.962], ["O", 0.229, 0.9253, 0.9136], ["O", 0.1026, 0.7558, 0.7732], ["O", 0.1637, 0.5986, 0.6674], ["Hf", 0.1747, 0.7603, 0.8893], ["O", 0.548, 0.5263, 0.6979], ["O", 0.8781, 0.1886, 0.758], ["O", 0.1529, 0.3481, 0.6289]]}, "structure_after_r2scan": {"lattice_angstrom": [[9.228, 5.328, 0.0], [-9.228, 5.328, 0.0], [0.0, 0.0, 46.186]], "sites_fractional": [["Si", 0.9962, 0.4967, 0.5927], ["Si", 0.1655, 0.8297, 0.592], ["Si", 0.9999, 0.9978, 0.5929], ["Si", 0.167, 0.3357, 0.5936], ["Si", 0.3337, 0.6677, 0.5939], ["Si", 0.3297, 0.1626, 0.5942], ["Si", 0.5023, 0.501, 0.5947], ["Si", 0.6634, 0.8319, 0.5927], ["Si", 0.5036, 0.0067, 0.5924], ["Si", 0.6657, 0.3303, 0.5926], ["Si", 0.8351, 0.6658, 0.5945], ["Si", 0.8371, 0.1679, 0.5929], ["C", 0.1649, 0.6629, 0.5796], ["C", 0.3332, 0.9983, 0.5795], ["C", 0.1658, 0.1672, 0.5804], ["C", 0.3355, 0.5012, 0.5805], ["C", 0.4992, 0.836, 0.5801], ["C", 0.4984, 0.3315, 0.5809], ["C", 0.6686, 0.6671, 0.5804], ["C", 0.8326, 0.9989, 0.5798], ["C", 0.6705, 0.1676, 0.5788], ["C", 0.8309, 0.4988, 0.5799], ["C", 0.9998, 0.8318, 0.5796], ["C", 0.0004, 0.3338, 0.5793], ["Si", 0.1663, 0.6655, 0.5388], ["Si", 0.3333, 0.9995, 0.5388], ["Si", 0.1666, 0.1669, 0.5392], ["Si", 0.3338, 0.5, 0.5394], ["Si", 0.4997, 0.8339, 0.539], ["Si", 0.4993, 0.333, 0.5395], ["Si", 0.6674, 0.6666, 0.5393], ["Si", 0.8331, 0.9998, 0.5389], ["Si", 0.6676, 0.1666, 0.5384], ["Si", 0.8327, 0.4999, 0.5389], ["Si", 0.9994, 0.8328, 0.5388], ["Si", 1.0, 0.3334, 0.5387], ["C", 0.1667, 0.5, 0.5253], ["C", 0.3333, 0.8333, 0.5253], ["C", 0.1667, 1.0, 0.5253], ["C", 0.3333, 0.3333, 0.5253], ["C", 0.5, 0.6667, 0.5253], ["C", 0.5, 0.1667, 0.5253], ["C", 0.6667, 0.5, 0.5253], ["C", 0.8333, 0.8333, 0.5253], ["C", 0.6667, 1.0, 0.5253], ["C", 0.8333, 0.3333, 0.5253], ["C", 0.0, 0.6667, 0.5253], ["C", 0.0, 0.1667, 0.5253], ["Si", 0.1667, 0.5, 0.4843], ["Si", 0.3333, 0.8333, 0.4843], ["Si", 0.1667, 1.0, 0.4843], ["Si", 0.3333, 0.3333, 0.4843], ["Si", 0.5, 0.6667, 0.4843], ["Si", 0.5, 0.1667, 0.4843], ["Si", 0.6667, 0.5, 0.4843], ["Si", 0.8333, 0.8333, 0.4843], ["Si", 0.6667, 1.0, 0.4843], ["Si", 0.8333, 0.3333, 0.4843], ["Si", 0.0, 0.6667, 0.4843], ["Si", 0.0, 0.1667, 0.4843], ["C", 0.1667, 0.6667, 0.4707], ["C", 0.3333, 0.0, 0.4707], ["C", 0.1667, 0.1667, 0.4707], ["C", 0.3333, 0.5, 0.4707], ["C", 0.5, 0.8333, 0.4707], ["C", 0.5, 0.3333, 0.4707], ["C", 0.6667, 0.6667, 0.4707], ["C", 0.8333, 0.0, 0.4707], ["C", 0.6667, 0.1667, 0.4707], ["C", 0.8333, 0.5, 0.4707], ["C", 0.0, 0.8333, 0.4707], ["C", 0.0, 0.3333, 0.4707], ["Si", 0.1667, 0.6667, 0.4298], ["Si", 0.3333, 0.0, 0.4298], ["Si", 0.1667, 0.1667, 0.4298], ["Si", 0.3333, 0.5, 0.4298], ["Si", 0.5, 0.8333, 0.4298], ["Si", 0.5, 0.3333, 0.4298], ["Si", 0.6667, 0.6667, 0.4298], ["Si", 0.8333, 0.0, 0.4298], ["Si", 0.6667, 0.1667, 0.4298], ["Si", 0.8333, 0.5, 0.4298], ["Si", 0.0, 0.8333, 0.4298], ["Si", 0.0, 0.3333, 0.4298], ["C", 1.0, 0.5, 0.4163], ["C", 0.1667, 0.8333, 0.4163], ["C", 0.0, 0.0, 0.4163], ["C", 0.1667, 0.3333, 0.4163], ["C", 0.3333, 0.6667, 0.4163], ["C", 0.3333, 0.1667, 0.4163], ["C", 0.5, 0.5, 0.4163], ["C", 0.6667, 0.8333, 0.4163], ["C", 0.5, 1.0, 0.4163], ["C", 0.6667, 0.3333, 0.4163], ["C", 0.8333, 0.6667, 0.4163], ["C", 0.8333, 0.1667, 0.4163], ["Si", 1.0, 0.5, 0.3753], ["Si", 0.1667, 0.8333, 0.3753], ["Si", 0.0, 0.0, 0.3753], ["Si", 0.1667, 0.3333, 0.3753], ["Si", 0.3333, 0.6667, 0.3753], ["Si", 0.3333, 0.1667, 0.3753], ["Si", 0.5, 0.5, 0.3753], ["Si", 0.6667, 0.8333, 0.3753], ["Si", 0.5, 1.0, 0.3753], ["Si", 0.6667, 0.3333, 0.3753], ["Si", 0.8333, 0.6667, 0.3753], ["Si", 0.8333, 0.1667, 0.3753], ["C", 0.1667, 0.6667, 0.3616], ["C", 0.3333, 0.0, 0.3616], ["C", 0.1667, 0.1667, 0.3616], ["C", 0.3333, 0.5, 0.3616], ["C", 0.5, 0.8333, 0.3616], ["C", 0.5, 0.3333, 0.3616], ["C", 0.6667, 0.6667, 0.3616], ["C", 0.8333, 0.0, 0.3616], ["C", 0.6667, 0.1667, 0.3616], ["C", 0.8333, 0.5, 0.3616], ["C", 0.0, 0.8333, 0.3616], ["C", 0.0, 0.3333, 0.3616], ["H", 0.1667, 0.6667, 0.3385], ["H", 0.3333, 0.0, 0.3385], ["H", 0.1667, 0.1667, 0.3385], ["H", 0.3333, 0.5, 0.3385], ["H", 0.5, 0.8333, 0.3385], ["H", 0.5, 0.3333, 0.3385], ["H", 0.6667, 0.6667, 0.3385], ["H", 0.8333, 0.0, 0.3385], ["H", 0.6667, 0.1667, 0.3385], ["H", 0.8333, 0.5, 0.3385], ["H", 0.0, 0.8333, 0.3385], ["H", 0.0, 0.3333, 0.3385], ["Si", 0.9968, 0.4986, 0.0025], ["Si", 0.1666, 0.8328, 0.0015], ["Si", 0.9965, 0.9993, 0.0015], ["Si", 0.1642, 0.336, 0.999], ["Si", 0.332, 0.6658, 0.0012], ["Si", 0.3329, 0.1685, 0.9995], ["Si", 0.5033, 0.4987, 0.9984], ["Si", 0.6638, 0.8312, 0.9996], ["Si", 0.4995, 0.0014, 0.9982], ["Si", 0.67, 0.3352, 0.0004], ["Si", 0.8379, 0.6705, 0.9998], ["Si", 0.8321, 0.1644, 0.9999], ["C", 0.1662, 0.6654, 0.0144], ["C", 0.3345, 0.0023, 0.0129], ["C", 0.1658, 0.1693, 0.0127], ["C", 0.3346, 0.499, 0.0125], ["C", 0.498, 0.8343, 0.0131], ["C", 0.5004, 0.3326, 0.0131], ["C", 0.6678, 0.6662, 0.0127], ["C", 0.8299, 0.9979, 0.0139], ["C", 0.6661, 0.1657, 0.0128], ["C", 0.8335, 0.5028, 0.0147], ["C", 0.0008, 0.8355, 0.0144], ["C", 0.9985, 0.332, 0.014], ["Si", 0.1667, 0.6664, 0.055], ["Si", 0.3342, 0.0009, 0.0541], ["Si", 0.1667, 0.1676, 0.0542], ["Si", 0.3335, 0.4993, 0.0541], ["Si", 0.4996, 0.8338, 0.0542], ["Si", 0.5001, 0.3332, 0.0541], ["Si", 0.667, 0.6663, 0.054], ["Si", 0.8322, 0.9992, 0.0546], ["Si", 0.6662, 0.166, 0.0541], ["Si", 0.8331, 0.5007, 0.0549], ["Si", 0.9996, 0.8334, 0.0549], ["Si", 0.9997, 0.3326, 0.0547], ["C", 0.1667, 0.5, 0.068], ["C", 0.3333, 0.8333, 0.068], ["C", 0.1667, 1.0, 0.068], ["C", 0.3333, 0.3333, 0.068], ["C", 0.5, 0.6667, 0.068], ["C", 0.5, 0.1667, 0.068], ["C", 0.6667, 0.5, 0.068], ["C", 0.8333, 0.8333, 0.068], ["C", 0.6667, 1.0, 0.068], ["C", 0.8333, 0.3333, 0.068], ["C", 0.0, 0.6667, 0.068], ["C", 0.0, 0.1667, 0.068], ["Si", 0.1667, 0.5, 0.109], ["Si", 0.3333, 0.8333, 0.109], ["Si", 0.1667, 1.0, 0.109], ["Si", 0.3333, 0.3333, 0.109], ["Si", 0.5, 0.6667, 0.109], ["Si", 0.5, 0.1667, 0.109], ["Si", 0.6667, 0.5, 0.109], ["Si", 0.8333, 0.8333, 0.109], ["Si", 0.6667, 1.0, 0.109], ["Si", 0.8333, 0.3333, 0.109], ["Si", 0.0, 0.6667, 0.109], ["Si", 0.0, 0.1667, 0.109], ["C", 0.1667, 0.6667, 0.1227], ["C", 0.3333, 0.0, 0.1227], ["C", 0.1667, 0.1667, 0.1227], ["C", 0.3333, 0.5, 0.1227], ["C", 0.5, 0.8333, 0.1227], ["C", 0.5, 0.3333, 0.1227], ["C", 0.6667, 0.6667, 0.1227], ["C", 0.8333, 0.0, 0.1227], ["C", 0.6667, 0.1667, 0.1227], ["C", 0.8333, 0.5, 0.1227], ["C", 0.0, 0.8333, 0.1227], ["C", 0.0, 0.3333, 0.1227], ["Si", 0.1667, 0.6667, 0.1636], ["Si", 0.3333, 0.0, 0.1636], ["Si", 0.1667, 0.1667, 0.1636], ["Si", 0.3333, 0.5, 0.1636], ["Si", 0.5, 0.8333, 0.1636], ["Si", 0.5, 0.3333, 0.1636], ["Si", 0.6667, 0.6667, 0.1636], ["Si", 0.8333, 0.0, 0.1636], ["Si", 0.6667, 0.1667, 0.1636], ["Si", 0.8333, 0.5, 0.1636], ["Si", 0.0, 0.8333, 0.1636], ["Si", 0.0, 0.3333, 0.1636], ["C", 1.0, 0.5, 0.1771], ["C", 0.1667, 0.8333, 0.1771], ["C", 0.0, 0.0, 0.1771], ["C", 0.1667, 0.3333, 0.1771], ["C", 0.3333, 0.6667, 0.1771], ["C", 0.3333, 0.1667, 0.1771], ["C", 0.5, 0.5, 0.1771], ["C", 0.6667, 0.8333, 0.1771], ["C", 0.5, 1.0, 0.1771], ["C", 0.6667, 0.3333, 0.1771], ["C", 0.8333, 0.6667, 0.1771], ["C", 0.8333, 0.1667, 0.1771], ["Si", 1.0, 0.5, 0.2181], ["Si", 0.1667, 0.8333, 0.2181], ["Si", 0.0, 0.0, 0.2181], ["Si", 0.1667, 0.3333, 0.2181], ["Si", 0.3333, 0.6667, 0.2181], ["Si", 0.3333, 0.1667, 0.2181], ["Si", 0.5, 0.5, 0.2181], ["Si", 0.6667, 0.8333, 0.2181], ["Si", 0.5, 1.0, 0.2181], ["Si", 0.6667, 0.3333, 0.2181], ["Si", 0.8333, 0.6667, 0.2181], ["Si", 0.8333, 0.1667, 0.2181], ["C", 0.1667, 0.6667, 0.2317], ["C", 0.3333, 0.0, 0.2317], ["C", 0.1667, 0.1667, 0.2317], ["C", 0.3333, 0.5, 0.2317], ["C", 0.5, 0.8333, 0.2317], ["C", 0.5, 0.3333, 0.2317], ["C", 0.6667, 0.6667, 0.2317], ["C", 0.8333, 0.0, 0.2317], ["C", 0.6667, 0.1667, 0.2317], ["C", 0.8333, 0.5, 0.2317], ["C", 0.0, 0.8333, 0.2317], ["C", 0.0, 0.3333, 0.2317], ["H", 0.1667, 0.6667, 0.2549], ["H", 0.3333, 0.0, 0.2549], ["H", 0.1667, 0.1667, 0.2549], ["H", 0.3333, 0.5, 0.2549], ["H", 0.5, 0.8333, 0.2549], ["H", 0.5, 0.3333, 0.2549], ["H", 0.6667, 0.6667, 0.2549], ["H", 0.8333, 0.0, 0.2549], ["H", 0.6667, 0.1667, 0.2549], ["H", 0.8333, 0.5, 0.2549], ["H", 0.0, 0.8333, 0.2549], ["H", 0.0, 0.3333, 0.2549], ["O", 0.0387, 0.5922, 0.8597], ["Hf", 0.5485, 0.2969, 0.8934], ["O", 0.0983, 0.8719, 0.6772], ["O", 0.0606, 0.0882, 0.7666], ["Hf", 0.1475, 0.9625, 0.7655], ["O", 0.8845, 0.0124, 0.9064], ["O", 0.4007, 0.3293, 0.9219], ["O", 0.3442, 0.6766, 0.6284], ["O", 0.6715, 0.1778, 0.6693], ["O", 0.6718, 0.448, 0.8584], ["O", 0.4975, 0.9955, 0.9625], ["Hf", 0.5503, 0.2389, 0.7525], ["O", 0.2078, 0.8668, 0.853], ["O", 0.0026, 0.3367, 0.9128], ["Hf", 0.0018, 0.6625, 0.6565], ["Hf", 0.8999, 0.351, 0.7763], ["O", 0.9362, 0.8205, 0.9039], ["O", 0.1395, 0.0935, 0.6969], ["O", 0.5173, 0.5136, 0.6297], ["B", 0.6252, 0.1794, 0.6415], ["O", 0.4405, 0.1262, 0.6859], ["O", 0.8603, 0.6782, 0.964], ["O", 0.9014, 0.4634, 0.7413], ["B", 0.969, 0.4569, 0.8468], ["O", 0.1601, 0.8174, 0.6274], ["O", 0.3168, 0.1372, 0.6288], ["B", 0.0882, 0.9455, 0.7014], ["B", 0.5168, 0.4867, 0.9325], ["O", 0.1469, 0.5335, 0.775], ["O", 0.5308, 0.4031, 0.7422], ["Hf", 0.0869, 0.7271, 0.8206], ["O", 0.0235, 0.0018, 0.867], ["B", 0.1583, 0.6563, 0.7591], ["Hf", 0.1445, 0.5211, 0.9377], ["O", 0.3536, 0.0825, 0.7616], ["B", 0.3221, 0.7003, 0.6578], ["O", 0.0154, 0.403, 0.7044], ["O", 0.6309, 0.1874, 0.7196], ["O", 0.5214, 0.047, 0.6285], ["B", 0.7629, 0.5523, 0.8434], ["O", 0.2487, 0.4609, 0.8141], ["Hf", 0.0716, 0.8942, 0.9382], ["O", 0.9541, 0.4602, 0.8175], ["Hf", 0.249, 0.538, 0.7075], ["O", 0.7891, 0.3535, 0.9039], ["O", 0.6942, 0.2763, 0.7825], ["Hf", 0.3039, 0.9885, 0.6572], ["O", 0.411, 0.6575, 0.6774], ["O", 0.8504, 0.6609, 0.6303], ["O", 0.29, 0.6643, 0.9091], ["B", 0.5235, 0.0335, 0.9328], ["O", 0.9901, 0.998, 0.9657], ["O", 0.3272, 0.1705, 0.9639], ["O", 0.5233, 0.1492, 0.9212], ["Hf", 0.494, 0.7566, 0.935], ["B", 0.1711, 0.3127, 0.8119], ["B", 0.5792, 0.1627, 0.6923], ["O", 0.0368, 0.2571, 0.7975], ["O", 0.1617, 0.827, 0.9668], ["B", 0.2994, 0.2117, 0.9376], ["O", 0.1637, 0.1274, 0.9259], ["O", 0.0556, 0.8833, 0.7271], ["O", 0.7655, 0.8167, 0.6778], ["Hf", 0.0279, 0.3567, 0.6572], ["O", 0.9871, 0.9864, 0.6283], ["O", 0.6935, 0.3516, 0.9658], ["B", 0.9004, 0.3408, 0.8931], ["O", 0.922, 0.3361, 0.8639], ["Hf", 0.8353, 0.98, 0.6519], ["O", 0.5449, 0.9414, 0.9155], ["B", 0.9367, 0.469, 0.7127], ["O", 0.0304, 0.616, 0.9195], ["O", 0.8586, 0.6556, 0.8285], ["O", 0.6681, 0.3081, 0.6282], ["Hf", 0.9807, 0.1534, 0.9372], ["B", 0.4921, 0.4765, 0.7232], ["O", 0.2499, 0.6833, 0.8163], ["O", 0.3863, 0.5087, 0.7307], ["O", 0.9828, 0.4884, 0.6288], ["B", 0.9432, 0.9418, 0.8912], ["O", 0.216, 0.227, 0.8231], ["B", 0.9949, 0.1632, 0.7728], ["O", 0.322, 0.6566, 0.9648], ["O", 0.3896, 0.1809, 0.8673], ["O", 0.6599, 0.8341, 0.6284], ["O", 0.8473, 0.1707, 0.6291], ["O", 0.3487, 0.8374, 0.6662], ["Hf", 0.5833, 0.6422, 0.6642], ["O", 0.5081, 0.4931, 0.9636], ["O", 0.4949, 0.5911, 0.9183], ["O", 0.6471, 0.8218, 0.9647], ["Hf", 0.2031, 0.0624, 0.8461], ["O", 0.9063, 0.5383, 0.6906], ["O", 0.8422, 0.1574, 0.9646], ["Hf", 0.8214, 0.5038, 0.9389], ["O", 0.646, 0.4886, 0.9201], ["O", 0.2143, 0.6739, 0.7326], ["B", 0.105, 0.1944, 0.6883], ["O", 0.9661, 0.1529, 0.678], ["O", 0.9924, 0.4961, 0.9668], ["B", 0.2182, 0.5608, 0.8025], ["O", 0.1207, 0.9289, 0.8091], ["O", 0.1959, 0.3401, 0.686], ["O", 0.1502, 0.3432, 0.9622], ["O", 0.228, 0.9171, 0.9126], ["O", 0.1154, 0.7419, 0.7736], ["O", 0.1686, 0.5887, 0.6675], ["Hf", 0.1825, 0.7506, 0.8896], ["O", 0.5575, 0.5167, 0.6966], ["O", 0.894, 0.1784, 0.7578], ["O", 0.1542, 0.3429, 0.6287]]}, "definitions": "The barrier for holes is the channel's valence edge less the insulator's, and that for electrons is the insulator's conduction edge less the channel's. By our own rule, the glass's valence edge passes over one filled level for every 20 anions, which in oxides usually puts it 0.2 to 0.7 eV under the highest, and with nitrogen can put it further. Its conduction edge passes over up to as many empty levels that are spread over fewer than ten atoms.", "run_times": ["r²SCAN and HSE06 on the channel's crystal (8 atoms): 8 s on 16 vCPUs (Intel Xeon).", "melt, quench and vibrations of the glass with PET-MAD, 6 runs (110 atoms): 899 to 1,088 s each on 4 vCPUs (Intel Xeon).", "r²SCAN relaxation of the glass in the DFT code, 6 runs (110 atoms): 247 to 1,365 s each on 16 vCPUs (AMD EPYC, Intel Xeon).", "levels of the glass in the DFT code, once with HSE06 and twice with dielectric-dependent PBE0, 6 runs (110 atoms): 320 to 625 s each on 16 vCPUs (AMD EPYC, Intel Xeon).", "melt and quench of the insulator on the channel with PET-MAD, 10 runs (279 atoms): 681 to 1,818 s each on 16 vCPUs (AMD EPYC, Intel Xeon).", "r²SCAN relaxation of the stack in the DFT code, 10 runs (375 atoms): 219 to 516 s each on 16 vCPUs (AMD EPYC)."]}